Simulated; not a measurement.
{"formula": "BaMgPt2Ga", "space_group": "I-4m2", "property": "relaxed structure and formation energy", "method": {"name": "r²SCAN", "program": "our DFT code", "known_error": "On alloys and other crystals with few anions or none in our tests, it missed measured formation enthalpies by 0.05 eV per atom and volumes by 1.5% on average. Its competing phases and elements may have used any of our builds. Put on one zero, their energies agreed within 0.13 meV per atom in nine of ten, but about one magnetic run in fifty ended in another state."}, "notes": ["A learned potential took the relaxation's first steps, and DFT finished it. No distortion of lower symmetry was looked for, except any that an order of spins or orbitals brings, so the crystal may be unstable against one.", "The values with spin–orbit coupling rest on a further run, with no atom moved. All the others leave it out. In our tests on six compounds, our DFT code and VASP differed by 0.01 eV per atom on average in the coupling's effect on the formation energy.", "The hull is built from a list of measured and predicted phases of these elements, in the same method. Most of those were relaxed by a learned potential and then loosely by DFT, which in a few left the potential's cell as it was.", "In our tests the cohesive energies of 22 transition metals missed by 0.4 eV per atom on average, and a compound carries its elements' errors in proportion.", "The states at the Fermi level are averaged over about 0.1 eV.", "The formation energy is relative to bcc Ba, hcp Mg, fcc Pt and α-Ga.", "Our list of phases has no other structure of this formula, so none was compared."], "structure": {"cell": {"a": 4.335, "c": 11.573}, "sites": [["Ba", "2a", 0, 0, 0], ["Mg", "2c", 0, 0.5, 0.25], ["Pt", "4e", 0, 0, 0.3784], ["Ga", "2d", 0, 0.5, 0.75]], "relaxed_in": "r²SCAN", "before_relaxation": {"source": "a calculated one from the Alexandria database", "space_group": "I-4m2", "cell": {"a": 4.384, "c": 11.627}, "sites": [["Ba", "2a", 0, 0, 0], ["Mg", "2c", 0, 0.5, 0.25], ["Pt", "4e", 0, 0, 0.3784], ["Ga", "2d", 0, 0.5, 0.75]]}}, "values": {"formation_energy_eV_per_atom": -0.851, "energy_above_hull_meV_per_atom": 66, "cohesive_energy_eV_per_atom": 4.44, "band_gap_eV": 0.0, "states_at_fermi_level_per_eV_per_atom": 0.46, "unenhanced_sommerfeld_coefficient_mJ_per_K2_per_mol_of_atoms": 1.09, "density_g_per_cm3": 9.49, "volume_Å3_per_atom": 21.75, "magnetic_order": "none", "formation_energy_with_spin_orbit_eV_per_atom": -0.816, "band_gap_with_spin_orbit_eV": 0.0, "states_at_fermi_level_with_spin_orbit_per_eV_per_atom": 0.46, "dimensions_of_bonding": 3, "is_polar": false, "nearest_neighbours_Å": {"Mg–Pt": 2.63, "Pt–Ga": 2.63, "Ba–Pt": 3.37}, "neighbours": {"Ba": "8 Pt at 3.37 Å, 4 Mg at 3.62 Å and 4 Ga at 3.62 Å", "Mg": "4 Pt at 2.63 Å, 4 Ga at 3.07 Å and 4 Ba at 3.62 Å [distorted cuboctahedron]", "Pt": "2 Mg at 2.63 Å, 2 Ga at 2.63 Å, 1 Pt at 2.82 Å and 4 Ba at 3.37 Å", "Ga": "4 Pt at 2.63 Å, 4 Mg at 3.07 Å and 4 Ba at 3.62 Å [distorted cuboctahedron]"}, "lowest_mixture_of_other_formulas": [{"formula": "BaPtGa", "space_group": "P2_13", "share_of_atoms": 0.6, "formation_energy_eV_per_atom": -0.92, "structure_is_from": "OQMD"}, {"formula": "MgPt", "space_group": "P4/mmm", "share_of_atoms": 0.4, "formation_energy_eV_per_atom": -0.912, "structure_is_by_analogy": true}], "energy_above_that_mixture_meV_per_atom": 66}, "notes_on_the_results": {"notes": ["No lower state came from starting with parallel spins."]}, "run_times": {"relaxation_and_ground_state": ["The learned potential PET-MAD, first guess at the structure, which DFT may not use (5 atoms): 14 s on 4 vCPUs (AMD EPYC).", "Our DFT code, r²SCAN single point, 5 runs (5 atoms): from 8 s (288 k-points, light settings) to 17 s (864 k-points) on 4 vCPUs (AMD EPYC), summing to 61 s.", "Our DFT code, r²SCAN relaxation (5 atoms, 400 k-points, 4 steps): 18 s on 4 vCPUs (AMD EPYC).", "Our DFT code, r²SCAN single point with band energies (5 atoms, 400 k-points, bands at 184 k-points): 25 s on 4 vCPUs (AMD EPYC).", "Our DFT code, r²SCAN single point with density of states (5 atoms, 243 k-points, 1,944-point k-mesh for the density of states): 20 s on 4 vCPUs (AMD EPYC).", "Our DFT code, r²SCAN+SOC single point with density of states (5 atoms, 243 k-points, 1,944-point k-mesh for the density of states): 20 s on 16 vCPUs (AMD EPYC).", "Together these used 15 vCPU-minutes."]}}